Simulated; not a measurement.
{"formula": "CsRb3Zn2Pb2", "space_group": "Pm", "property": "refractive index and optical absorption", "method": {"name": "r²SCAN by independent particles, moved to HSE06's gap, without excitons, local fields, phonons or spin–orbit coupling", "program": "dft", "known_error": "In our tests on 54 crystals with direct gaps over 1.2 eV, it missed the refractive index measured below the gap by 3% on average, while Abbe numbers were about a quarter too high, and absorption near the edge was often only half the measured."}, "notes": ["If p, d or f levels of Pb form a band edge, spin–orbit coupling mixes them, which can brighten a weak or forbidden transition, though not one that parity forbids, and can shrink the spread between polarisations.", "The remaining notes are on the crystal's structure and ground state.", "Without spin–orbit coupling, the gap in r²SCAN of a compound of Pb, Bi or Po can be far wider than the real one, as it is in PbTe and Bi₂Te₃."], "caution": "Some of these results are doubtful; see the notes after them.", "structure": {"cell": {"a": 6.959, "b": 6.887, "c": 7.394, "beta": 109.23}, "sites": [["Cs", "1a", 0, 0, 0], ["Rb", "1a", 0.3393, 0, 0.6741], ["Rb", "1b", 0.0487, 0.5, 0.335], ["Rb", "1b", 0.7073, 0.5, 0.6605], ["Zn", "2c", 0.5297, 0.2501, 0.1677], ["Pb", "1a", 0.7513, 0, 0.4246], ["Pb", "1b", 0.2957, 0.5, 0.9183]], "relaxed_in": "r²SCAN", "starting_structure": "a calculated one from the Open Quantum Materials Database"}, "values": {"refractive_index_at_long_wavelengths": 3.34, "electronic_permittivity": 11.1, "refractive_index_at_589_nm": 3.99, "refractive_index_at_589_nm_by_polarisation": {"along b": 4.02, "at 28° from a": 2.66, "at 47° from c": 5.0}, "birefringence_at_long_wavelengths": 0.731, "birefringence_at_589_nm": 2.347, "abbe_number": null, "onset_of_direct_absorption_at_1_per_μm_eV": 0.89, "onset_above_band_gap_eV": 0.37, "onset_of_direct_absorption_at_10_per_μm_eV": 1.46, "direct_absorption_at_589_nm_per_μm": 64, "efficiency_of_an_ideal_solar_cell_0.5_μm_thick_by_direct_absorption_percent": 12.6}, "ground_state": {"method": "r²SCAN", "program": "dft", "energy_above_hull_meV_per_atom": 8, "magnetic_order": "none"}, "notes_on_the_results": {"notes": ["Every transition is moved up by 0.02 eV, which makes the least direct gap 0.59 eV, as in HSE06. The band gap in HSE06 is 0.52 eV, and without phonons nothing is absorbed between the two.", "The transition across r²SCAN's least direct gap, at Γ, is weak: its Kane energy 2|p|²/m is 0.07 eV, as a mean over polarisations. The first transition at that point whose mean Kane energy is 1 eV or more lies 0.61 eV higher.", "Direct absorption that is under 1 per μm, but can still matter in a thick piece, begins at the least direct gap of 0.59 eV.", "Some polarisation reaches 1 per μm at 0.73 eV, and at 1.15 eV all of them do, a spread of 0.43 eV. The first polarisation lies at 27° from c and the last along b, 90° apart.", "Up to 8 eV, the mean ε₂, smoothed by 0.1 eV, has peaks of 22 at 2.1 eV, 5.6 at 4.1 eV and 4.6 at 4.9 eV.", "Light of 589 nm lies above the direct gap, so the index there is the real part of a complex one, which we haven't tested and which can change fast with the wavelength. The mean index doesn't rise from 656 nm to 486, where it is 4.52 and 1.91, so it has no Abbe number.", "Sunlight (AM1.5G) offers 66.2 mA/cm² above the band gap of 0.52 eV, of which a film 500 nm thick on a mirror, with no reflection at its front, absorbs 53.8 by direct transitions. With only the radiative loss of a perfect absorber with that gap, a film's efficiency would be 12.6%.", "Spin–orbit coupling, which is left out, widens the least direct gap by 0.09 eV, and may move the onsets by as much.", "The onsets share the error of HSE06's gap. In our tests on 27 semiconductors to which it gave under 1 eV, HSE06 missed the measured gap by 0.2 eV on average."]}, "run_times": {"this_property": ["HSE06 single point with band energies (8 atoms, 48 k-points, bands at 4 k-points): 28 s on 16 vCPUs (Intel Xeon).", "r²SCAN single point with independent-particle optics (8 atoms, 96 k-points, 100 bands, k·p interpolation between the k-points): 2.3 min on 4 vCPUs (Intel Xeon).", "r²SCAN single point with independent-particle optics (8 atoms, 96 k-points, 1 k-point for the optics, 15 empty bands): 63 s on 4 vCPUs (Intel Xeon).", "Together these used 21 vCPU-minutes."]}}